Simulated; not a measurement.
{"series": "Ta((CH3)3CN)(N(CH3)2)* → Ta(N(CH3)2)* + (CH3)3CN* on Al₃Ta(110)", "what_changes": "the layer that covers the face", "about": "These values are gathered from the members' own records, and the series may have further members that aren't given here. A pair of members is compared in the methods that have both. The methods disagree on it if two put it in opposite orders, each by more than any stated margin, and it's otherwise too close to tell if one is within that margin. Signs are counted likewise. A percentage is null where the mean size is within the margin. Agreement between methods doesn't show that they're right.", "quantities": [{"quantity": "the top above the reactants, in eV", "methods_and_checks": ["Plane-wave PAW DFT. rev-vdW-DF2 made the structures and vibrations, from starts that learned potentials proposed, and r²SCAN+rVV10, optB88-vdW and RPBE are single points on those structures. optB88-vdW is close kin to rev-vdW-DF2, so their agreement shows little. RPBE has no dispersion, so it binds large fragments too weakly, to the slab and to each other. A star marks what is adsorbed. Energies are electronic, with no zero-point energy unless they say so. PET-MAD ran with D3 dispersion. A covered cell keeps its whole layer, and no barrier to getting through that is counted. Against 15 barriers of small molecules on Ru, Rh, Ir and NiAl, derived from measurements (three are those of functionals that match molecular beams, one of them RPBE), the mean absolute error was 0.41 eV (46% of the mean size) in rev-vdW-DF2, 0.50 (55%) in r²SCAN+rVV10, 0.35 (39%) in optB88-vdW and 0.16 (18%) in RPBE. On average rev-vdW-DF2 put the 7 from the gas 0.56 eV (77%) too low, the 5 splittings on the surface 0.29 eV (31%) too low and the 3 recombinations 0.28 eV (22%) too high. In rev-vdW-DF2, 29 differences between them of over 0.2 eV (0.87 on average) were 58% off, and 86% had the right sign. So rev-vdW-DF2 missed our pass mark (0.2 eV and 25%, with differences under 50% off and 85% right in sign). RPBE met it. Trends between faces are barely tested. No measured case had a halogen, a precursor or a large ligand, or was on Mo or a silicide. That check is of clean faces. Among spectators only two values were checked, water's binding among O on Ru and CO's barrier to burning among O on Rh (with 0.44 of a layer, against the measured 0.5), and the mean absolute error was 0.18 eV (20% of the mean size) in rev-vdW-DF2, 0.33 (37%) in r²SCAN+rVV10, 0.18 (21%) in optB88-vdW and 0.27 (30%) in RPBE. These are too few for a pass."], "members": [{"member": "none", "rev-vdW-DF2": 1.75, "r²SCAN+rVV10": 1.89, "optB88-vdW": 1.72, "RPBE": 1.73}, {"member": "Al*, 24 in the cell, or 17.2 a nm²", "note": "Its own record lists doubts.", "r²SCAN+rVV10": 1.03, "optB88-vdW": 0.75, "RPBE": 0.75}]}]}